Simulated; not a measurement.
{"series": "A free film of polar orthorhombic (Pca2₁) HfO2 with (001) faces, 6 layers of cations thick, at +3% biaxial strain", "what_changes": "what cancels the polarisation's bound charge", "about": "These values are gathered from the members' own records, and the series may have further members that aren't given here. A pair of members is compared in the methods that have both. The methods disagree on it if two put it in opposite orders, each by more than any stated margin, and it's otherwise too close to tell if one is within that margin. Signs are counted likewise. A percentage is null where the mean size is within the margin. Agreement between methods doesn't show that they're right.", "quantities": [{"quantity": "the film's gap, in eV", "methods_and_checks": [{"for": ["nothing"], "about": "Single points, in VASP unless another code is named, on r²SCAN+rVV10 structures that the learned potential PET-MAD searched, at 0 K with static nuclei. One-shot HSE06 is HSE06's energy and levels on r²SCAN+rVV10's orbitals, without self-consistency. The crystals' ionisation energies in HSE06, one-shot or self-consistent, against 9 from photoemission on oxides and GaN: 7% off on average (our mark is 10%), and 3 are too large in size; the changes between them are 71% off (mark 50%), and 24 of 27 go the right way. This missed our marks. A search with twice the effort, from another seed, found a lower form, by over 0.02 J/m², in 0 of 40 bare films that keep their phase. The largest gain was 0.00 J/m², or 0% of their mean surface energy. The records give the forms so found, but a film with no such start may have missed as much. One-shot gaps are wider than self-consistent ones by 10% in TiO2, 32% in CeO2, and within 5% of them in our other compounds that had both."}, {"for": ["1 × (OH⁻ added on the polarisation's positive face and H⁺ added on its negative one)"], "about": "Single points, in VASP unless another code is named, on r²SCAN+rVV10 structures that the learned potential PET-MAD searched, at 0 K with static nuclei. One-shot HSE06 is HSE06's energy and levels on r²SCAN+rVV10's orbitals, without self-consistency. The crystals' ionisation energies in HSE06, one-shot or self-consistent, against 9 from photoemission on oxides and GaN: 7% off on average (our mark is 10%), and 3 are too large in size; the changes between them are 71% off (mark 50%), and 24 of 27 go the right way. This missed our marks. A search with twice the effort, from another seed, found a lower form, by over 0.02 J/m², in 3 of 34 films with an ending or moved ions that keep their phase. The largest gain was 0.09 J/m², or 8% of their mean surface energy. The records give the forms so found, but a film with no such start may have missed as much. With hydrogen on the faces, the levels depend on which of several nearly tied arrangements is lowest. In 33 of our first 94 watered films with several forms, those within 0.1 eV of each other differed by over 0.5 eV in the vacuum's step, and by up to 1.9 eV, or 30% of an ionisation energy. One-shot gaps are wider than self-consistent ones by 10% in TiO2, 32% in CeO2, and within 5% of them in our other compounds that had both."}], "members": [{"member": "nothing", "note": "It has left its phase, as it was cut, and its middle fits the monoclinic (P2₁/c) crystal.", "r²SCAN+rVV10": 4.15, "one-shot HSE06": 5.34, "HSE06": 5.2}, {"member": "1 × (OH⁻ added on the polarisation's positive face and H⁺ added on its negative one)", "r²SCAN+rVV10": 4.0, "one-shot HSE06": 5.13, "HSE06": 4.98}], "agreement": {"margin": 0.05, "all methods": {"on_each_member's_sign": {"agree": 2, "disagree": 0}, "on_each_pair's_order": {"agree": 1, "disagree": 0}}, "one-shot HSE06 against r²SCAN+rVV10": {"on_each_member's_sign": {"agree": 2, "disagree": 0}, "on_each_pair's_order": {"agree": 1, "disagree": 0}, "mean_difference": 1.16, "mean_absolute_difference_as_percent_of_the_mean_size": 28.5, "mean_absolute_difference_in_changes_between_members_as_percent_of_their_mean_size": 40.0}, "HSE06 against r²SCAN+rVV10": {"on_each_member's_sign": {"agree": 2, "disagree": 0}, "on_each_pair's_order": {"agree": 1, "disagree": 0}, "mean_difference": 1.02, "mean_absolute_difference_as_percent_of_the_mean_size": 24.9, "mean_absolute_difference_in_changes_between_members_as_percent_of_their_mean_size": 46.7}}}, {"quantity": "the vacuum's level beside the polarisation's negative face, over that beside its positive one, in eV", "methods_and_checks": [{"for": ["nothing"], "about": "Single points, in VASP unless another code is named, on r²SCAN+rVV10 structures that the learned potential PET-MAD searched, at 0 K with static nuclei. One-shot HSE06 is HSE06's energy and levels on r²SCAN+rVV10's orbitals, without self-consistency. It hasn't been checked against measurements. A search with twice the effort, from another seed, found a lower form, by over 0.02 J/m², in 0 of 40 bare films that keep their phase. The largest gain was 0.00 J/m², or 0% of their mean surface energy. The records give the forms so found, but a film with no such start may have missed as much."}, {"for": ["1 × (OH⁻ added on the polarisation's positive face and H⁺ added on its negative one)"], "about": "Single points, in VASP unless another code is named, on r²SCAN+rVV10 structures that the learned potential PET-MAD searched, at 0 K with static nuclei. One-shot HSE06 is HSE06's energy and levels on r²SCAN+rVV10's orbitals, without self-consistency. It hasn't been checked against measurements. A search with twice the effort, from another seed, found a lower form, by over 0.02 J/m², in 3 of 34 films with an ending or moved ions that keep their phase. The largest gain was 0.09 J/m², or 8% of their mean surface energy. The records give the forms so found, but a film with no such start may have missed as much. With hydrogen on the faces, the levels depend on which of several nearly tied arrangements is lowest. In 33 of our first 94 watered films with several forms, those within 0.1 eV of each other differed by over 0.5 eV in the vacuum's step, and by up to 1.9 eV, or 30% of an ionisation energy."}], "members": [{"member": "nothing", "note": "It has left its phase, as it was cut, and its middle fits the monoclinic (P2₁/c) crystal.", "r²SCAN+rVV10": 0.0, "r²SCAN": 0.0, "PBEsol": 0.0, "LDA": 0.0}, {"member": "1 × (OH⁻ added on the polarisation's positive face and H⁺ added on its negative one)", "r²SCAN+rVV10": -0.53, "r²SCAN": -0.53, "PBEsol": -0.55, "LDA": -0.56}], "agreement": {"margin": 0.05, "all methods": {"on_each_member's_sign": {"agree": 1, "disagree": 0, "too_close_to_tell": 1}, "on_each_pair's_order": {"agree": 1, "disagree": 0}}, "r²SCAN against r²SCAN+rVV10": {"on_each_member's_sign": {"agree": 1, "disagree": 0, "too_close_to_tell": 1}, "on_each_pair's_order": {"agree": 1, "disagree": 0}, "mean_difference": 0.0, "mean_absolute_difference_as_percent_of_the_mean_size": 0.0, "mean_absolute_difference_in_changes_between_members_as_percent_of_their_mean_size": 0.0}, "PBEsol against r²SCAN+rVV10": {"on_each_member's_sign": {"agree": 1, "disagree": 0, "too_close_to_tell": 1}, "on_each_pair's_order": {"agree": 1, "disagree": 0}, "mean_difference": -0.01, "mean_absolute_difference_as_percent_of_the_mean_size": 3.8, "mean_absolute_difference_in_changes_between_members_as_percent_of_their_mean_size": 3.8}, "LDA against r²SCAN+rVV10": {"on_each_member's_sign": {"agree": 1, "disagree": 0, "too_close_to_tell": 1}, "on_each_pair's_order": {"agree": 1, "disagree": 0}, "mean_difference": -0.015, "mean_absolute_difference_as_percent_of_the_mean_size": 5.7, "mean_absolute_difference_in_changes_between_members_as_percent_of_their_mean_size": 5.7}}}]}